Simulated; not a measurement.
{"defect": "interstitial C", "place": "5.6 Å into the amorphous SiO₂ from interface 1, the Si face, (0001), of 4H-SiC under nitrided SiO₂", "stack": "nitrided SiO₂ on the polar faces of 4H-SiC", "series": ["interstitial C in a stack of nitrided SiO₂ on the polar faces of 4H-SiC, by its depth at interface 1, the Si face, (0001), of 4H-SiC under nitrided SiO₂"], "model": "The clean cell has 283 atoms and is 11.1 × 11.1 Å in the plane. It repeats 15 Å of 4H-SiC and 12 Å of amorphous SiO₂, with no vacuum. In the plane the 4H-SiC has r²SCAN's lattice constant (a = 3.078 Å). The film is one small, fully bonded network of about 2.3 g/cm³, which stands in for the glass. It has five N atoms near interface 1, but its band edges and permittivity are taken as the pure oxide's. Interface 1 has six Si–O and five Si–N bonds to the film, with one C adatom on three Si. Interface 2 has three C–Si and three C–O bonds to the film, with eight threefold N atoms in place of C. The cell is one of 48 networks that were annealed by switching bonds under a model of springs, with three H atoms on chosen sorts of site. The learned potential PET-MAD relaxed the lowest, and r²SCAN chose among eight for a low energy, a clean gap, a small field in the channel and a usual density. The cell was aged until 47 anneals and pushes with PET-MAD proposed nothing that r²SCAN put 0.01 eV lower. r²SCAN then relaxed its atoms and its period. A real interface has many local structures, and this is only one.", "method": "Plane-wave PAW DFT in our DFT code, with waves that fade out about a cutoff of 510 eV and end at 561, the one k-point (¼, ¼, ¼) and 0.01 eV of Gaussian smearing. The meta-GGA r²SCAN and the screened hybrid HSE06 each relaxed all the atoms, at a fixed lattice. The learned potential PET-MAD, which knows no charge, relaxed 76 starts near this site and proposed 17 forms. Rough neutral single points, and then the relaxed states' orbitals, suggested which charges could be stable with the Fermi level between about -1.6 and 4.7 eV on HSE06's scale below. No charge past ±4 was tried, nor past ±2 in a cell that differs from the clean one only by an O atom or an added H. r²SCAN relaxed the likeliest forms, and some that were built by rule, with the charge +3, +2, +1, 0, −1, −2, −3 or −4. In each charge that it held, it also relaxed any new form among the lowest two that another learned potential found from those forms and 32 or more distortions. That search had two rounds, whose starts and forms are counted together, repeats included. The second had more and other distortions, and handed up to twice as many forms to r²SCAN. In the end, in the model of the images, one Gaussian and its dipole were replaced, unless that gave a lower energy, by three Gaussian charges of either sign, at the defect's centre and 4 Å above and below it, which add up to its own and are fitted to the far atoms' potential. The forms were then ranked again. HSE06 relaxed the lowest of them and further starts, with the charge +2, +1, 0, −1 or −2. Each charge's lowest state was then solved again, in every functional, with a free spin and a search for lower electronic states. A charge counts only if it stays at the defect. Its periodic images are removed by this study's own solution of Komsa and Pasquarello's model, with a Gaussian charge and a fitted dipole between layers of calculated permittivity, lined up at the far atoms. As a check, HSE06 relaxed each state again in a cell of twice the area, without that search. A layer's band edges are calculated apart, in the same functional on a k-mesh, and lined up by the potential at its inner atoms. They are the bulk material's, and lack a thin layer's confinement, though a monolayer's are those of the lone sheet. A crystal's have r²SCAN's shift from spin–orbit coupling, which nothing else has, and a glass's lie in the tails of its bands. No energy has vibrations or temperature.", "known_errors": "Against 10 measured levels of dangling bonds at Si and SiC under SiO₂, HSE06 was 0.58 eV off on average (28% of the gap). That failed our check, as it did no better between like cases than predicting no change. On Si its +1/0 levels were on average 0.31 eV too low (28%), and its 0/−1 levels 0.13 eV too high (12%). On SiC those of a C adatom over a second-layer C, which may not be the measured centre, were 2.01 eV too high (62%). On the hollow site, which was tried afterwards, its +1/0 level was 0.43 eV too low (13%), and its 0/−1 level 0.92 eV too high (28%). Against 46 measured levels of main-group defects in bulk crystals, placed in the middle of such stacks' channels, HSE06 gave a value for 43, and was 0.13 eV off on average (7% of the gap). That missed our marks, but beat predicting no change between like cases. Against 24 measured levels of transition metals placed likewise, HSE06 was 0.18 eV off on average (13% of the gap). That passed our check. Against 9 measured levels in insulators, which are less surely assigned, HSE06 gave a value for 7, and was 0.54 eV off on average (8% of the insulator's calculated gap), mostly too low. That missed our marks, but beat predicting no change between like cases. Against 36 measured valence offsets at insulators, HSE06 was 0.73 eV off on average (36% of their size), mostly too low. That missed our marks, but beat predicting no change between like cases. HSE06's isotropic hyperfine couplings were a median of 22% from 9 measured ones. That missed our marks, but beat predicting no change between like cases. A 4×4 k-mesh moved r²SCAN's formation energies of seven defects by up to 0.03 eV (about 1%) in a stack on Si that is 12 Å wide, and a Si vacancy's by 0.18 eV (about 5%) in one of 11 Å. The search for forms had one round unless the method says two, and it can miss a lower one, above all in a glass. After one round, a harder search put some charge over 0.1 eV lower in r²SCAN in 18 of 70 random defects, by 0.55 eV on average (19% of those formation energies) and up to 1.3. After two, a third round did so in 8 of 50 others, by 0.47 eV on average (23% of those formation energies) and up to 1.0. A state with fewer than two unpaired electrons had our DFT code's light search for lower electronic states, and its standard one lowered none of 180 such states. In 139 defects, VASP's r²SCAN levels on the same structures differed by 0.02 eV on average (0.8% of the first layer's HSE06 gap).", "notes": ["In HSE06 these atoms have left their sites in the clean stack, by up to 2.0 Å: in charge +2, Si207 and O239; in charge +1, 0 and −1, O239. The energies and levels of such a charge include that rearrangement.", "The defect may have further levels in its own layer's wider gap, since a charge whose orbital lies in the bands of 4H-SiC can't be kept on it here.", "At a level outside the gap of 4H-SiC, one of the two charges would in time give its carrier to those bands. It stays at the defect here, since this thin cell's gap is wider or its own atoms hold it."], "conventions": "Edges, levels and orbitals count from each functional's own valence edge of 4H-SiC, where that layer comes nearest to the defect. A formation energy has the Fermi level there, and exchanges atoms with graphite. A solid element has its r²SCAN structure, a dense k-mesh, and no spin unless it's Cr, Mn, Fe, Co or Ni. Atoms keep their numbers in the clean stack. The near atoms' places count from the defect's centre, with z across the layers. Each is at its periodic image nearest that, so a bond may cross the cell's edge. An IAO charge is an atom's charge in our DFT code's intrinsic atomic orbitals. A distortion includes any shift of whole layers against each other, which so small a cell can exaggerate.", "band_edges_eV": {"HSE06": {"4H-SiC": {"valence": 0.0, "conduction": 3.13}, "amorphous SiO₂": {"valence": -2.51, "conduction": 4.96}}, "HISS": {"4H-SiC": {"valence": 0.0, "conduction": 3.67}, "amorphous SiO₂": {"valence": -2.87, "conduction": 5.68}}, "TASK": {"4H-SiC": {"valence": 0.0, "conduction": 2.96}, "amorphous SiO₂": {"valence": -2.35, "conduction": 6.14}}, "r²SCAN": {"4H-SiC": {"valence": 0.0, "conduction": 2.6}, "amorphous SiO₂": {"valence": -2.07, "conduction": 4.29}}, "G₀W₀ from HSE06, in the bulk crystal, on HSE06's scale, with no like correction to the defect's levels": {"known_error": "G₀W₀'s edges aren't shown to be better than the hybrids'. It has no vertex terms or vibrations, its gap of Si is 1.41 eV, or 26% over the 1.12 measured at room temperature, and a start from r²SCAN made seven crystals' gaps 6 to 15% narrower.", "4H-SiC": {"valence": -0.68, "conduction": 3.01}}}, "lowest held charges as the Fermi level rises through the gap of 4H-SiC": {"HSE06": ["0"], "HISS": ["+1", "0", "−1"], "TASK": ["0"], "r²SCAN": ["0"]}, "charge_transition_levels": [{"charges": "+2/+1", "eV": {"HSE06": -0.79, "HISS": -0.48, "TASK": -1.33, "r²SCAN": -1.48}, "against 4H-SiC": {"under the valence edge": ["HSE06", "HISS", "TASK", "r²SCAN"]}, "in_HSE06": {"both_charges_can_be_the_lowest": true, "mass_weighted_distortion_angstrom_root_u": 11.3, "note": "The two charges differ in their bonds, so the distortion and any relaxation energy include that rebonding, which may have a barrier.", "from the edges of 4H-SiC, eV": {"over_valence": -0.79, "under_conduction": 3.92}, "from the edges of amorphous SiO₂, eV": {"over_valence": 1.72, "under_conduction": 5.75}, "at the fixed atoms of charge +2": {"vertical_level_eV": 2.55, "relaxation_energy_eV": 3.34}, "eV in a cell of twice the area": -0.83}}, {"charges": "+1/0", "eV": {"HSE06": -0.19, "HISS": 0.03, "TASK": -0.45, "r²SCAN": -0.36}, "against 4H-SiC": {"under the valence edge": ["HSE06", "TASK", "r²SCAN"], "in the gap": ["HISS"]}, "in_HSE06": {"both_charges_can_be_the_lowest": true, "mass_weighted_distortion_angstrom_root_u": 1.7, "from the edges of 4H-SiC, eV": {"over_valence": -0.19, "under_conduction": 3.33}, "from the edges of amorphous SiO₂, eV": {"over_valence": 2.31, "under_conduction": 5.16}, "at the fixed atoms of charge +1": {"vertical_level_eV": 1.02, "relaxation_energy_eV": 1.22}, "eV in a cell of twice the area": -0.23}}, {"charges": "0/−1", "eV": {"HSE06": 3.21, "HISS": 3.46, "TASK": 3.56, "r²SCAN": 2.7}, "against 4H-SiC": {"over the conduction edge": ["HSE06", "TASK", "r²SCAN"], "in the gap": ["HISS"]}, "in_HSE06": {"both_charges_can_be_the_lowest": true, "mass_weighted_distortion_angstrom_root_u": 14.4, "note": "The two charges differ in their bonds, so the distortion and any relaxation energy include that rebonding, which may have a barrier.", "from the edges of 4H-SiC, eV": {"over_valence": 3.21, "under_conduction": -0.08}, "from the edges of amorphous SiO₂, eV": {"over_valence": 5.72, "under_conduction": 1.75}, "at the fixed atoms of charge −1": {"vertical_level_eV": 1.02, "relaxation_energy_eV": 2.2}, "eV in a cell of twice the area": 3.18}}], "U = E(q+1) + E(q−1) − 2E(q), in eV, by q": {"+1": {"HSE06": 0.59, "HISS": 0.51, "TASK": 0.88, "r²SCAN": 1.12}, "0": {"HSE06": 3.41, "HISS": 3.44, "TASK": 4.01, "r²SCAN": 3.06}}, "charge_states": [{"charge": "+2", "formation_energy_eV": {"HSE06": 5.31, "HISS": 5.01, "r²SCAN": 6.22}, "in_HSE06": {"net_spin_moment_mu_B": 0, "atoms": [{"atom": "C284", "bonds_angstrom": {"O239": 1.109, "Si216": 1.997}, "bond_angles_degrees": [158.8], "iao_charge": 0.35}, {"atom": "Si207", "bonds_angstrom": {"O264": 1.579, "O254": 1.616, "O225": 1.65, "O237": 1.779}, "bond_angles_degrees": [87.2, 106.4, 111.8, 112.3, 113.3, 121.9], "iao_charge": 1.8, "iao_charge_in_the_clean_stack": 1.84}, {"atom": "O239", "bonds_angstrom": {"C284": 1.109}, "iao_charge": -0.05, "iao_charge_in_the_clean_stack": -0.92}, {"atom": "Si216", "bonds_angstrom": {"O228": 1.558, "O276": 1.573, "O227": 1.577, "C284": 1.997}, "bond_angles_degrees": [87.7, 96.3, 113.6, 113.8, 117.2, 123.7], "iao_charge": 1.77, "iao_charge_in_the_clean_stack": 1.85}], "new_bonds_angstrom": {"Si207–O237": 1.78, "Si216–C284": 2.0, "O239–C284": 1.11}, "broken_bonds_angstrom": {"Si207–O239": 3.12, "Si216–O239": 3.06}, "largest_move_of_a_host_atom_angstrom": {"within 5 Å": 1.56, "beyond": 0.38}, "localised_orbitals": [{"eV": 1.26, "spin": "both", "filling": 0.0, "share_on_the_near_atoms": 0.99, "largest_shares": {"C284": 0.57, "O239": 0.27}}, {"eV": 1.71, "spin": "both", "filling": 0.0, "share_on_the_near_atoms": 0.99, "largest_shares": {"C284": 0.58, "O239": 0.27}}], "included_correction_for_periodic_images_eV": 0.76, "near_atoms_angstrom": {"C284": [-0.3, -0.13, 0.28], "O239": [-0.91, 0.55, -0.35], "Si216": [0.72, -0.78, 1.87], "O227": [2.04, 0.04, 1.57], "O228": [-0.45, -0.26, 2.76], "O225": [0.36, -1.68, -2.49], "O276": [0.95, -2.33, 1.98], "O260": [2.74, -1.69, -0.19], "O261": [1.24, 1.74, -2.46], "O264": [-2.24, -1.58, -1.87], "O254": [-1.04, 0.43, -3.15], "Si207": [-1.15, -1.17, -2.93], "Si212": [3.38, -0.71, 0.94], "O247": [2.78, 2.39, -0.39], "Si204": [0.38, 1.15, -3.71], "Si221": [-2.99, -2.73, -0.99], "Si198": [-1.41, 0.38, 3.92], "O237": [-0.92, -2.07, -4.45]}}, "change of HSE06's formation energy in a cell of twice the area, eV": 0.08, "higher_forms_without_the_electronic_search": {"r²SCAN": [{"eV_higher": 0.61, "net_spin_moment_mu_B": 0, "new_bonds_angstrom": {"Si207–C284": 1.92, "O239–C284": 1.21}, "broken_bonds_angstrom": {"Si207–O239": 2.62}}]}}, {"charge": "+1", "formation_energy_eV": {"HSE06": 4.52, "HISS": 4.53, "r²SCAN": 4.74}, "in_HSE06": {"net_spin_moment_mu_B": 1, "atoms": [{"atom": "C284", "bonds_angstrom": {"O239": 1.169, "Si207": 2.025, "Si216": 2.055}, "bond_angles_degrees": [109.4, 114.7, 135.5], "iao_charge": -0.02}, {"atom": "O239", "bonds_angstrom": {"C284": 1.169}, "iao_charge": -0.11, "iao_charge_in_the_clean_stack": -0.92}, {"atom": "Si207", "bonds_angstrom": {"O264": 1.585, "O254": 1.598, "O225": 1.604, "C284": 2.025}, "bond_angles_degrees": [95.9, 102.0, 111.4, 112.6, 114.4, 118.6], "iao_charge": 1.72, "iao_charge_in_the_clean_stack": 1.84}, {"atom": "Si216", "bonds_angstrom": {"O228": 1.571, "O276": 1.591, "O227": 1.593, "C284": 2.055}, "bond_angles_degrees": [95.8, 96.6, 109.8, 110.5, 121.3, 122.5], "iao_charge": 1.73, "iao_charge_in_the_clean_stack": 1.85}], "new_bonds_angstrom": {"Si207–C284": 2.03, "Si216–C284": 2.05, "O239–C284": 1.17}, "broken_bonds_angstrom": {"Si207–O239": 2.73, "Si216–O239": 2.68}, "largest_move_of_a_host_atom_angstrom": {"within 5 Å": 1.79, "beyond": 0.14}, "hirshfeld_spins": {"O239": 0.42, "C284": 0.21, "Si216": 0.12, "Si207": 0.11}, "hyperfine_couplings_MHz": [{"atom": "Si207", "isotope": "Si-29", "isotropic": -177.2, "principal_values": [-210.5, -160.6, -160.3]}, {"atom": "Si216", "isotope": "Si-29", "isotropic": -176.4, "principal_values": [-209.7, -160.2, -159.5]}, {"atom": "O239", "isotope": "O-17", "isotropic": -31.5, "principal_values": [-184.9, 39.8, 50.6]}, {"atom": "C284", "isotope": "C-13", "isotropic": -73.4, "principal_values": [-103.9, -92.2, -23.9]}], "localised_orbitals": [{"eV": -0.05, "spin": "down", "filling": 0.0, "share_on_the_near_atoms": 0.98, "largest_shares": {"O239": 0.37, "C284": 0.25, "Si216": 0.12, "Si207": 0.11}}, {"eV": 1.99, "spin": "up", "filling": 0.0, "share_on_the_near_atoms": 0.99, "largest_shares": {"C284": 0.56, "O239": 0.26}}, {"eV": 2.21, "spin": "down", "filling": 0.0, "share_on_the_near_atoms": 0.99, "largest_shares": {"C284": 0.55, "O239": 0.28}}], "included_correction_for_periodic_images_eV": 0.19, "near_atoms_angstrom": {"C284": [0.02, 0.05, -0.02], "O239": [-0.12, 1.21, 0.1], "Si216": [0.72, -0.75, 1.73], "Si207": [-0.68, -0.7, -1.77], "O264": [-2.01, -1.31, -1.17], "O228": [-0.48, -0.28, 2.64], "O227": [2.12, 0.01, 1.7], "O254": [-0.79, 0.62, -2.67], "O225": [0.31, -1.77, -2.43], "O276": [0.93, -2.32, 1.9], "O260": [2.79, -1.62, -0.15], "O261": [1.48, 1.78, -2.56], "Si212": [3.45, -0.69, 1.02], "O247": [2.88, 2.39, -0.39], "Si204": [0.44, 1.19, -3.66], "Si221": [-2.83, -2.62, -0.66], "Si198": [-1.38, 0.34, 3.84]}}, "change of HSE06's formation energy in a cell of twice the area, eV": 0.04, "higher_forms_without_the_electronic_search": {"r²SCAN": [{"eV_higher": 0.17, "net_spin_moment_mu_B": 1, "new_bonds_angstrom": {"Si212–C284": 1.9, "O260–C284": 1.22}, "broken_bonds_angstrom": {"Si212–O260": 2.79}}, {"eV_higher": 0.57, "net_spin_moment_mu_B": 1, "new_bonds_angstrom": {"Si216–C284": 1.86, "O239–C284": 1.22}, "broken_bonds_angstrom": {"Si216–O239": 2.83}}, {"eV_higher": 0.69, "net_spin_moment_mu_B": 1, "new_bonds_angstrom": {"Si207–C284": 1.9, "O239–C284": 1.21}, "broken_bonds_angstrom": {"Si207–O239": 2.65}}]}}, {"charge": "0", "formation_energy_eV": {"HSE06": 4.33, "HISS": 4.55, "r²SCAN": 4.38}, "in_HSE06": {"net_spin_moment_mu_B": 0, "atoms": [{"atom": "C284", "bonds_angstrom": {"O239": 1.221, "Si207": 1.902, "Si216": 1.911}, "bond_angles_degrees": [107.5, 115.1, 137.2], "iao_charge": -0.19}, {"atom": "Si207", "bonds_angstrom": {"O264": 1.613, "O254": 1.627, "O225": 1.64, "C284": 1.902}, "bond_angles_degrees": [103.3, 107.1, 108.2, 109.1, 113.4, 115.9], "iao_charge": 1.65, "iao_charge_in_the_clean_stack": 1.84}, {"atom": "O239", "bonds_angstrom": {"C284": 1.221}, "iao_charge": -0.37, "iao_charge_in_the_clean_stack": -0.92}, {"atom": "Si216", "bonds_angstrom": {"O228": 1.599, "O227": 1.623, "O276": 1.628, "C284": 1.911}, "bond_angles_degrees": [102.8, 103.9, 104.8, 105.8, 115.8, 124.5], "iao_charge": 1.64, "iao_charge_in_the_clean_stack": 1.85}], "new_bonds_angstrom": {"Si207–C284": 1.9, "Si216–C284": 1.91, "O239–C284": 1.22}, "broken_bonds_angstrom": {"Si207–O239": 2.66, "Si216–O239": 2.56}, "largest_move_of_a_host_atom_angstrom": {"within 5 Å": 1.8, "beyond": 0.15}, "localised_orbitals": [{"eV": -0.19, "spin": "both", "filling": 1.0, "share_on_the_near_atoms": 0.98, "largest_shares": {"O239": 0.47, "C284": 0.21, "Si216": 0.1, "Si207": 0.09}}, {"eV": 3.77, "spin": "both", "filling": 0.0, "share_on_the_near_atoms": 0.97, "largest_shares": {"C284": 0.47, "O239": 0.3}}], "included_correction_for_periodic_images_eV": 0.0, "near_atoms_angstrom": {"C284": [0.0, 0.0, 0.0], "O239": [-0.12, 1.2, 0.17], "Si207": [-0.63, -0.65, -1.67], "Si216": [0.69, -0.74, 1.62], "O264": [-2.04, -1.35, -1.29], "O227": [2.14, -0.03, 1.76], "O228": [-0.39, -0.34, 2.74], "O254": [-0.79, 0.61, -2.68], "O225": [0.33, -1.75, -2.42], "O276": [0.95, -2.32, 1.88], "O260": [2.83, -1.62, -0.14], "O261": [1.5, 1.79, -2.58], "Si212": [3.44, -0.69, 1.06], "O247": [2.89, 2.39, -0.39], "Si204": [0.42, 1.18, -3.64], "Si221": [-2.83, -2.61, -0.72], "Si198": [-1.33, 0.32, 3.84]}}, "change of HSE06's formation energy in a cell of twice the area, eV": 0.0, "higher_forms_without_the_electronic_search": {"r²SCAN": [{"eV_higher": 0.05, "net_spin_moment_mu_B": 0, "new_bonds_angstrom": {"Si201–C284": 1.93, "Si212–C284": 1.91, "O260–C284": 1.22}, "broken_bonds_angstrom": {"Si201–O260": 2.67, "Si212–O260": 2.65}}, {"eV_higher": 0.52, "net_spin_moment_mu_B": 0, "new_bonds_angstrom": {"Si207–C284": 1.91, "Si216–C284": 1.88, "O239–C284": 1.24}, "broken_bonds_angstrom": {"Si207–O239": 2.5, "Si216–O239": 2.53}}, {"eV_higher": 0.99, "net_spin_moment_mu_B": 0, "new_bonds_angstrom": {"Si201–C284": 1.92, "Si216–C284": 2.17, "O260–C284": 1.3}, "broken_bonds_angstrom": {"Si201–O260": 2.47}}, {"eV_higher": 1.42, "net_spin_moment_mu_B": 0, "new_bonds_angstrom": {"Si212–C284": 1.86, "O260–C284": 1.33}, "broken_bonds_angstrom": {"Si212–O260": 2.59}}]}}, {"charge": "−1", "formation_energy_eV": {"HSE06": 7.54, "HISS": 8.01, "r²SCAN": 7.08}, "in_HSE06": {"net_spin_moment_mu_B": 1, "atoms": [{"atom": "C284", "bonds_angstrom": {"O239": 1.35, "Si216": 1.812, "Si207": 1.821}, "bond_angles_degrees": [102.1, 104.4, 151.8], "iao_charge": -0.53}, {"atom": "O239", "bonds_angstrom": {"C284": 1.35, "Si221": 1.809}, "bond_angles_degrees": [124.3], "iao_charge": -0.54, "iao_charge_in_the_clean_stack": -0.92}, {"atom": "Si207", "bonds_angstrom": {"O264": 1.614, "O254": 1.645, "O225": 1.661, "C284": 1.821}, "bond_angles_degrees": [98.2, 104.5, 107.3, 109.7, 110.0, 126.4], "iao_charge": 1.62, "iao_charge_in_the_clean_stack": 1.84}, {"atom": "Si216", "bonds_angstrom": {"O228": 1.617, "O227": 1.633, "O276": 1.637, "C284": 1.812}, "bond_angles_degrees": [102.8, 103.2, 108.0, 110.3, 110.5, 120.6], "iao_charge": 1.67, "iao_charge_in_the_clean_stack": 1.85}], "new_bonds_angstrom": {"Si207–C284": 1.82, "Si216–C284": 1.81, "Si221–O239": 1.81, "O239–C284": 1.35}, "broken_bonds_angstrom": {"Si207–O239": 2.52, "Si216–O239": 2.48}, "largest_move_of_a_host_atom_angstrom": {"within 5 Å": 1.99, "beyond": 0.3}, "hirshfeld_spins": {"C284": 0.5, "O239": 0.25, "Si216": 0.09, "Si207": 0.08}, "hyperfine_couplings_MHz": [{"atom": "C284", "isotope": "C-13", "isotropic": 46.6, "principal_values": [-10.1, -9.9, 159.9]}, {"atom": "O239", "isotope": "O-17", "isotropic": -29.0, "principal_values": [-121.2, 16.1, 18.0]}, {"atom": "Si216", "isotope": "Si-29", "isotropic": 42.7, "principal_values": [34.9, 45.6, 47.6]}, {"atom": "Si207", "isotope": "Si-29", "isotropic": 37.3, "principal_values": [30.1, 39.0, 42.9]}], "localised_orbitals": [{"eV": -0.14, "spin": "down", "filling": 1.0, "share_on_the_near_atoms": 0.94, "largest_shares": {"O239": 0.4, "C284": 0.21, "Si207": 0.09, "Si216": 0.07}}, {"eV": 2.13, "spin": "up", "filling": 1.0, "share_on_the_near_atoms": 0.98, "largest_shares": {"C284": 0.53, "O239": 0.27}}], "included_correction_for_periodic_images_eV": 0.21, "near_atoms_angstrom": {"C284": [-0.43, -0.95, 0.1], "Si216": [0.62, -0.81, 1.57], "Si207": [-0.72, -0.77, -1.69], "O239": [-1.37, -1.83, 0.5], "O227": [2.02, 0.03, 1.51], "O254": [-0.66, 0.62, -2.56], "O228": [-0.3, -0.3, 2.79], "O225": [0.35, -1.79, -2.47], "O264": [-2.2, -1.4, -1.75], "O276": [1.11, -2.3, 2.06], "O260": [2.84, -1.66, -0.19], "O261": [1.59, 1.8, -2.62], "Si212": [3.38, -0.7, 1.0], "Si221": [-2.71, -2.45, -0.55], "O247": [2.92, 2.39, -0.39], "Si204": [0.47, 1.15, -3.6], "Si198": [-1.3, 0.31, 3.85]}}, "change of HSE06's formation energy in a cell of twice the area, eV": -0.04, "higher_forms_without_the_electronic_search": {"r²SCAN": [{"eV_higher": 0.27, "net_spin_moment_mu_B": 1, "new_bonds_angstrom": {"Si201–C284": 1.82, "Si216–C284": 2.0, "O260–C284": 1.44}, "broken_bonds_angstrom": {"Si201–O260": 2.48}}, {"eV_higher": 0.34, "net_spin_moment_mu_B": 1, "new_bonds_angstrom": {"Si207–C284": 1.83, "Si216–C284": 1.83, "O239–C284": 1.3}, "broken_bonds_angstrom": {"Si207–O239": 2.69, "Si216–O239": 2.51}}, {"eV_higher": 0.37, "net_spin_moment_mu_B": 1, "new_bonds_angstrom": {"Si201–C284": 1.84, "Si212–C284": 1.83, "O260–C284": 1.29}, "broken_bonds_angstrom": {"Si201–O260": 2.68, "Si212–O260": 2.61}}, {"eV_higher": 0.41, "net_spin_moment_mu_B": 1, "new_bonds_angstrom": {"Si207–C284": 1.78, "Si216–C284": 1.76, "O239–C284": 1.38}, "broken_bonds_angstrom": {"Si207–O239": 2.87}}]}}], "to_add_to_HSE06's_formation_energies_eV": {"with C from 4H-SiC that is in equilibrium with the element Si": 0.55}, "charges_tried_and_not_held": {"HSE06": {"−2": "an electron lay in the stack's own empty states, wholly or in part"}, "r²SCAN": {"+3": "a hole lay in the stack's own filled states, wholly or in part", "−2": "an electron lay in the stack's own empty states, wholly or in part", "−3": "an electron lay in the stack's own empty states, wholly or in part", "−4": "an electron lay in the stack's own empty states, wholly or in part"}}, "agreement_of_the_functionals": {"formation_energies_of_one_sign": "4 of 4"}, "run_times": ["r²SCAN relaxation in our DFT code, 35 runs (283 to 284 atoms): 42 to 1,771 s each on 16 vCPUs (AMD EPYC, AMD EPYC 9755, Intel Xeon, Intel Xeon 6975P-C).", "search of the defect's forms with the learned potential PET-MAD, 2 runs (284 atoms): 736 to 821 s each on 16 vCPUs (AMD EPYC).", "r²SCAN single point with a search for lower states in our DFT code, 7 runs (283 to 284 atoms): 96 to 441 s each on 16 vCPUs (AMD EPYC, Intel Xeon, Intel Xeon 6975P-C).", "r²SCAN rough single points on the proposed forms in our DFT code, 4 runs (284 atoms): 26 to 139 s each on 16 vCPUs (AMD EPYC, Intel Xeon).", "relaxations with a learned potential, and not DFT, 7 runs (284 atoms): 7 to 16 s each on one shared H100.", "HSE06 relaxation in our DFT code (283 atoms): 272 s on 16 vCPUs (AMD EPYC).", "HSE06 single point with a search for lower states in our DFT code, 10 runs (283 to 284 atoms): 31 to 173 s each on one H100.", "HSE06 relaxation in our DFT code, 9 runs (284 to 567 atoms): 15 to 66 s each on one H100.", "HISS single point with a search for lower states in our DFT code, 4 runs (284 atoms): 46 to 47 s each on one H100.", "HISS single point with a search for lower states in our DFT code (283 atoms): 56 s on one H200.", "TASK single point with a search for lower states in our DFT code, 4 runs (284 atoms): 11 to 19 s each on one H100.", "TASK single point with a search for lower states in our DFT code (283 atoms): 86 s on 16 vCPUs (AMD EPYC).", "r²SCAN relaxation in our DFT code (283 atoms): 17 s on one H100.", "HSE06 relaxation in our DFT code (566 atoms): 36 s on one H200."]}